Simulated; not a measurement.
{"formula": "Al2O3", "space_group": "Pbca", "property": "lattice thermal conductivity", "of": {"temperature_K": 600}, "method": {"name": "the phonons' Boltzmann equation with three-phonon, four-phonon and isotope scattering, and wave-like tunnelling between branches, on forces from r²SCAN", "program": "The DFT code, phono3py 4.13 and FourPhonon 1.3, with our own scripts for the force constants", "known_error": "In our test of r²SCAN near 300 K on 44 crystals that are bonded in three dimensions, it lay typically 13% above single crystals' measured values and 50% above polycrystals', and one in ten was off by a factor of 2."}, "notes": ["The conductivity is a mean over directions, for the perfect lattice as it is at 0 K, whether or not that survives to this temperature.", "The force constants were fitted to the forces in 36 randomly displaced supercells, with Born charges found by perturbation theory with r²SCAN.", "The strongest bonds set the cubic forces' share, which says little of a loosely held atom.", "The carriers' medians are weighted by the heat that each mode carries, and that of the free path needn't be the product of the other two. These medians follow whichever modes still carry the heat, so more scattering can raise them.", "Branches are counted from the lowest at each wavevector.", "The phonons' mesh has 105 wavevectors, and a listed mode's share of the heat is that of all its equivalent wavevectors together. The modes nearest Γ also stand for the longer waves that the mesh misses, so their shares, and those of the lowest frequencies, depend on the mesh.", "Tunnelling between branches is in the conductivity, and is left out of the shares of the heat and of the medians.", "An element's sites are numbered in the order in which the structure lists them.", "Wavevectors q are in the reciprocal axes of the conventional cell.", "The remaining notes are on the crystal's structure and ground state.", "The gap in r²SCAN is typically 20 to 30% too narrow, by our tests."], "values": {"conductivity_W_per_m_K": 9.4, "conductivity_by_axis_W_per_m_K": {"a": 10, "b": 8.8, "c": 8.8}, "isotopically_pure_conductivity_W_per_m_K": 9.4, "conductivity_in_100_nm_grains_W_per_m_K": 7.8, "conductivity_by_axis_within_one_100_nm_grain_W_per_m_K": {"a": 8.8, "b": 7.7, "c": 7.0}, "frequency_below_which_heat_is_carried_in_100_nm_grains_cm-1": {"50%": 169, "90%": 440}, "percent_of_heat_by_the_lowest_three_branches_in_100_nm_grains": 44, "lattice_thermal_diffusivity_mm2_per_s": 2.2, "isochoric_heat_capacity_MJ_per_m3_K": 4.34, "heat_carriers": {"median_free_path_nm": 14, "median_speed_km_per_s": 6.0, "median_lifetime_ps": 2.2, "percent_of_heat_capacity_that_carries_half_the_heat": 0.82}, "frequency_below_which_heat_is_carried_cm-1": {"50%": 152, "90%": 404}, "percent_of_heat_by_frequency_cm-1": {"0 to 100": 23, "100 to 200": 44, "200 to 300": 17, "300 to 400": 6, "400 to 500": 5, "500 to 600": 3, "over 600": 2}, "percent_of_heat_by_branch": {"1": 17, "2": 21, "3": 13, "4": 6, "5": 12, "6": 2, "7 to 120": 30}, "modes_that_carry_the_most_heat": [{"branch": 1, "at": "q = (0, 0, 1/3)", "equivalent_wavevectors": 2, "frequency_cm-1": 52, "speed_km_per_s": 6.5, "lifetime_ps": 24, "percent_of_heat": 4.3}, {"branch": 3, "at": "q = (1/7, 0, 0)", "equivalent_wavevectors": 2, "frequency_cm-1": 112, "speed_km_per_s": 11, "lifetime_ps": 6.4, "percent_of_heat": 4.2}, {"branch": 5, "at": "q = (1/7, 0, 1/3)", "equivalent_wavevectors": 4, "frequency_cm-1": 142, "speed_km_per_s": 11, "lifetime_ps": 3.9, "percent_of_heat": 4.1}, {"branch": 2, "at": "q = (0, 0, 1/3)", "equivalent_wavevectors": 2, "frequency_cm-1": 54, "speed_km_per_s": 6.7, "lifetime_ps": 16, "percent_of_heat": 3.0}, {"branch": 5, "at": "q = (0, 1/5, 1/3)", "equivalent_wavevectors": 4, "frequency_cm-1": 165, "speed_km_per_s": 10, "lifetime_ps": 2.4, "percent_of_heat": 2.8}, {"branch": 2, "at": "q = (0, 1/5, 0)", "equivalent_wavevectors": 2, "frequency_cm-1": 87, "speed_km_per_s": 6.4, "lifetime_ps": 8.6, "percent_of_heat": 2.8}, {"branch": 2, "at": "q = (1/7, 1/5, 1/3)", "equivalent_wavevectors": 8, "frequency_cm-1": 122, "speed_km_per_s": 6.2, "lifetime_ps": 3.6, "percent_of_heat": 2.7}, {"branch": 2, "at": "q = (1/7, 0, 0)", "equivalent_wavevectors": 2, "frequency_cm-1": 67, "speed_km_per_s": 6.6, "lifetime_ps": 11, "percent_of_heat": 2.6}], "heat_capacity_weighted_anharmonic_linewidth_percent_of_frequency": 2.0, "cubic_forces_at_classical_thermal_displacements_percent_of_harmonic": 14, "four_phonon_percent_of_heat_carrying_phonons_scattering": 6, "tunnelling_percent_of_conductivity": 20}, "structure": {"cell": {"a": 4.782, "b": 5.042, "c": 13.955}, "sites": [["Al", "8c", 0.0003, 0.1834, 0.0731], ["Al", "8c", 0.0024, 0.2455, 0.3216], ["O", "8c", 0.1433, 0.1165, 0.2033], ["O", "8c", 0.1532, 0.6649, 0.5498], ["O", "8c", 0.1976, 0.5385, 0.8766]], "relaxed_in": "r²SCAN", "starting_structure": "a calculated one from the Materials Project"}, "ground_state": {"method": "r²SCAN", "program": "dft", "energy_above_hull_meV_per_atom": 52, "magnetic_order": "none"}, "notes_on_the_results": {"notes": ["The conductivity would be 5% higher without four-phonon scattering, and unchanged in the relaxation-time approximation.", "Our own correction for the longest sound waves, which phono3py's mesh samples poorly, gives 13% of the conductivity.", "The grains' walls are taken to scatter every phonon. The conductivity in grains includes 1.9 W/(m K) of tunnelling, which was calculated again with the walls' scattering added to the modes' widths. The values by axis within one grain include tunnelling.", "Tunnelling isn't calculated again for the mean values without four-phonon scattering and with one isotope of each element, but is held at 1.9 W/(m K).", "By the fitted force constants, the lowest optical mode at Γ is 141 cm⁻¹, moving the atoms mostly along b, with 53% of its kinetic energy on Al (35% on Al1 and 18% on Al2) and 47% on O (22% on O2 and 19% on O3); and the lowest mode of the waves that double the cell, at q = (0, 0, 1/2), is 78 cm⁻¹, moving the atoms mostly along b, with 54% of its kinetic energy on Al (27% on Al1 and 27% on Al2) and 46% on O (16% on O3 and 16% on O2). A mode can be low because its atoms are heavy, so these shares needn't show which atom is held most loosely.", "A separate calculation of its harmonic spectrum, by frozen waves, found no imaginary mode at its own wavevectors.", "The remaining notes are on the crystal's structure and ground state.", "The crystal lies 52 meV per atom above another structure of this formula, a measured one (COD 2300448) in space group R-3c."]}, "run_times": {"this_property": ["Drawing of randomly displaced supercells: 4 s on 4 vCPUs (AMD EPYC).", "r²SCAN single point, 40 runs: from 9 s (160 atoms, 2 k-points) to 80 s (200 atoms, 4 k-points) on 16 vCPUs, summing to 15 min.", "r²SCAN DFPT permittivity and Born charges with their ground state (40 atoms, 32 k-points, further k-points of its own for the field's response): 29 s on 16 vCPUs (Intel Xeon).", "phono3py and FourPhonon, phonon Boltzmann transport with three-phonon scattering and randomly sampled four-phonon processes, after a fit of force constants to given forces (40 atoms, 105 three-phonon q-points): 7.1 min on 16 vCPUs (Intel Xeon).", "Together these used 6.1 vCPU-hours."]}}